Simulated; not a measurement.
{"property": "adsorption energy", "adsorbate": "Hf(NEtMe)4", "adsorbate_name": "tetrakis(ethylmethylamido)hafnium", "adsorbate_formula": "C12H32HfN4", "surface": "a free sheet of graphene", "series": ["Adsorption of compounds of Hf on a free sheet of graphene, changing the ligands", "Adsorption of Hf(NEtMe)4 on layered materials, changing the material"], "definition": "The energy of the slab with one adsorbate, less those of the relaxed clean slab and the free adsorbate, so that a negative one means binding. It has no zero-point, thermal or spin–orbit term.", "method": "Plane-wave PAW DFT, with a dipole correction and Gaussian smearing of 0.2 eV, extrapolated to none. r²SCAN+rVV10 relaxed the slabs at a cutoff of 570 eV with a shifted 3×3 mesh. rev-vdW-DF2 and RPBE-D3 are self-consistent single points on those structures, at 510 eV. D3 is the dftd3 library's, with zero damping for RPBE. The free adsorbate is in a box, at Γ with 0.01 eV of smearing, relaxed from a conformer that the learned potential OrbMol chose. The DFT code's cutoffs are the middle of a smooth edge, and its single points have its search for lower electronic states. The slab's runs have no spin.", "slab": "The sheet has the bulk crystal's lattice, and one atom is held so that it can't drift. Its cell has 50 C, and one adsorbate on one side, which is 0.77 per nm².", "search": "The learned potential PET-MAD with D3 and another learned potential proposed poses from 240 starts and 48 further moves. DFT took a few steps in 8 trials, and went on to relax 3. The search was for the whole molecule, and didn't look for its reactions, whose products may lie much lower. Starts were put in contact, so a barrier may lie between the gas and a structure here.", "known_errors": "Against 9 measured energies of hydrocarbons, N₂ and CO on graphite or graphene, r²SCAN+rVV10 passed our check. It missed them by 0.01 eV on average (3% of their mean), and changes between like cases by 0.02 eV (7%). The other methods' errors in the energies were 6% in rev-vdW-DF2 and 6% in RPBE-D3. None of those adsorbates had Hf, so this case counts as unchecked. In 76 adsorptions of molecules on silicon and, less often, its oxide and nitride, mostly weak ones, the mean differences from our values corrected to CCSD(T) were 8% (0.05 eV) for r²SCAN+rVV10, 10% for rev-vdW-DF2, 12% for ωB97M-V, 15% for RPBE-D3 and 17% for HSE06-D3. In 70 random cases, two searches that were at least as thorough as this one differed by over 0.05 eV in five (by up to 1.2 eV, or about 50%), and in a sixth only one of them found a minimum with the molecule whole. So a lower structure is missed in a few per cent or more. In 25 cases, 1.3 to 2 times the area moved the energy by 0.02 eV on average (1%), and 0.19 at most. In 27 cases on nine crystalline faces, a slab half as thick again moved it by 0.01 eV on average (1%) and 0.08 at most, but on rutile TiO₂(110) the thickness moved it by up to 0.3 eV (12%).", "adsorption_energy_eV": {"r²SCAN+rVV10": -0.83, "rev-vdW-DF2": -0.79, "RPBE-D3": -0.82}, "agreement": "The 3 functionals agree on the sign. They span 0.04 eV, or 5% of r²SCAN+rVV10's value.", "log10_of_the_desorption_rate_per_s": {"about": "Only an estimate, which takes the binding energy for the barrier. Its prefactor of 1e16 per second is assumed, and could be off by two or three powers of ten. Each 0.1 eV of error in the energy is about another, and r²SCAN+rVV10 mostly binds too strongly, so the true rate is probably higher, and may lie outside the range. A reaction may come first.", "150 °C": {"r²SCAN+rVV10": 6, "range_over_the_functionals": [6, 7]}, "300 °C": {"r²SCAN+rVV10": 9, "range_over_the_functionals": [9, 9]}}, "in_r²SCAN+rVV10": {"geometry": {"about": "A bond here is a distance within 0.4 Å of the sum of two covalent radii, or 0.3 Å with H.", "binding": "No atom of it is within bonding distance of the surface, and it has no ordinary hydrogen bond.", "pair_that_comes_nearest_to_a_bond_ang": {"adsorbate H to surface C": 2.79}, "height_of_its_lowest_C_over_the_outermost_C_ang": 3.24, "its_most_changed_bonds_free_and_adsorbed_ang": {"Hf–N": [[2.047, 2.064], [2.038, 2.025], [2.05, 2.041], [2.032, 2.028]]}, "largest_move_in_the_slab_but_for_H_ang": {"C": 0.04}, "shortest_distance_to_its_periodic_images_ang": 4.29}, "parts_of_the_energy_eV": {"straining_the_slab": 0.0, "straining_the_adsorbate": 0.08, "between_its_periodic_images_without_the_slab": -0.03, "joining_the_two_in_those_shapes": -0.88}, "rVV10's_term_within_the_whole_eV": -0.64, "bader_charges_e": {"net_on_the_adsorbate's_atoms": 0.01}, "dipole_of_the_free_adsorbate_debye": 0.35, "work_function_clean_and_covered_eV": [4.27, 4.13], "other_relaxed_structures": [{"binding": "No atom of it is within bonding distance of the surface, and it has no ordinary hydrogen bond.", "energy_from_the_same_zero_eV": -0.75}], "structure": {"about": "In Å, from the slab's nearest atom, with z along the outward normal.", "cell_ang": [[12.274, 0.0, 0.0], [-6.137, 10.629, 0.0], [0.0, 0.0, 24.0]], "adsorbate": ["Hf 0.26 3.88 4.47", "C -2.08 7.09 5.86", "C -2.19 5.58 5.63", "N -1.36 5.09 4.55", "C -1.78 5.53 3.23", "H -1.05 7.37 6.07", "H -2.42 7.65 4.99", "H -2.70 7.39 6.71", "H -3.24 5.32 5.45", "H -1.89 5.06 6.55", "H -1.16 5.06 2.46", "H -2.83 5.24 3.02", "H -1.69 6.61 3.08", "C -0.44 2.42 8.27", "C 0.64 2.36 7.20", "N 0.76 3.58 6.42", "C 1.34 4.69 7.15", "H -1.42 2.59 7.81", "H -0.26 3.21 8.99", "H -0.49 1.47 8.82", "H 1.61 2.14 7.68", "H 0.43 1.53 6.52", "H 0.72 5.01 7.99", "H 1.47 5.55 6.49", "H 2.34 4.43 7.54", "C -2.53 1.99 3.42", "C -1.25 1.19 3.44", "N -0.09 2.00 3.76", "C 1.13 1.22 3.73", "H -2.48 2.78 2.67", "H -2.73 2.45 4.39", "H -3.38 1.34 3.17", "H -1.33 0.37 4.18", "H -1.10 0.69 2.47", "H 1.99 1.81 4.09", "H 1.39 0.88 2.71", "H 1.07 0.34 4.38", "C 4.08 4.30 4.51", "C 3.13 4.37 3.30", "N 1.82 4.92 3.61", "C 1.84 6.37 3.63", "H 5.06 3.91 4.21", "H 3.66 3.65 5.28", "H 4.23 5.29 4.94", "H 3.02 3.36 2.88", "H 3.61 4.97 2.51", "H 2.18 6.79 2.67", "H 2.50 6.79 4.41", "H 0.83 6.77 3.82"], "nearest_atoms_of_the_slab": ["C 0.00 0.00 0.00", "C 0.00 1.42 0.00", "C 0.00 5.67 -0.02", "C -1.23 6.38 -0.02", "C -1.23 -0.71 0.00", "C 0.00 4.25 -0.02", "C 2.45 5.67 -0.02", "C -2.46 5.67 -0.02", "C -1.23 2.13 -0.01", "C 2.45 4.25 -0.02", "C 1.23 6.38 -0.02", "C 3.68 6.38 -0.01", "C 3.68 3.54 -0.01", "C -2.46 0.00 0.00", "C -1.23 3.54 -0.02", "C -2.46 4.25 -0.02", "C 4.91 5.67 0.00", "C -2.46 1.42 -0.01", "C 4.91 4.25 -0.01", "C 2.45 1.42 0.01", "C 1.23 2.13 0.00", "C 1.23 7.79 0.00", "C -3.68 2.13 -0.01", "C 2.45 0.00 0.01", "C -3.68 3.54 -0.01", "C 1.23 -0.71 0.01", "C 2.45 8.50 0.00", "C 3.68 2.13 0.00"]}}, "orbital_levels_from_the_vacuum_eV": {"about": "An empty level within 1.2 eV of the vacuum is left out.", "r²SCAN+rVV10": {"free_adsorbate": {"highest_filled": -4.68}}}, "runs_below": "They are those on the slab with its adsorbate, and any that ran out of memory. The references' had like inputs, and are left out with their warnings. The first steps were stopped after six on purpose, which the DFT code can call a failure.", "run_times": ["relaxations with a learned potential, and not DFT (99 atoms): 62 s on one shared H100.", "search for poses with the learned potential PET-MAD-S 1.6.0 and D3 (99 atoms): 1,708 s on 16 vCPUs (AMD EPYC).", "r²SCAN+rVV10 first steps from several poses in the DFT code, 2 runs (99 atoms): 891 to 1,909 s each on 8 vCPUs (Intel Xeon).", "r²SCAN+rVV10 relaxation, 3 runs (99 atoms): 194 to 841 s each on 8 vCPUs (AMD EPYC, Intel Xeon).", "r²SCAN+rVV10 single point, 3 runs (99 atoms): 126 to 707 s each on 8 vCPUs (AMD EPYC, Intel Xeon).", "rev-vdW-DF2 and RPBE single points (99 atoms): 71 s on 8 vCPUs (AMD EPYC)."]}